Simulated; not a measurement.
{"formula": "Co6NiAs4", "space_group": "P-6m2", "property": "plasma frequency and Fermi velocity", "method": {"name": "r²SCAN", "program": "The DFT code and BoltzTraP2 26.3.1", "known_error": "In our tests on 28 metals, its plasma frequencies missed the measured ones by 13% in the median and were mostly too high, most of all in the magnets Fe and FeSn, at 1.7 and 2.6 times the measured."}, "notes": ["BoltzTraP2 interpolated the bands from 5460 irreducible k-points. The sums over the Fermi surface are at 300 K, without spin–orbit coupling. The plasma frequency is Drude's, unscreened. All electrons are taken to have one mean free path λ, which isn't calculated. Correlations that make electrons heavier are left out.", "These are the figures of the magnetic order that is given, and can change much with that order.", "The remaining notes are on the crystal's structure and ground state.", "r²SCAN puts the magnetic metals Cr, Fe and Co too low in energy beside many of their compounds, so one that has been made can seem unstable, most of all where that element is among its competing phases.", "r²SCAN can give a metal moments that are too large, or that the real one lacks, and can choose the wrong order."], "structure": {"cell": {"a": 6.823, "c": 3.361}, "sites": [["Co", "3j", 0.538, 0.462, 0], ["Co", "3k", 0.1992, 0.8008, 0.5], ["Ni", "1a", 0, 0, 0], ["As", "1c", "1/3", "2/3", 0], ["As", "3k", 0.8254, 0.1746, 0.5]], "relaxed_in": "r²SCAN", "starting_structure": "a calculated one from the Alexandria database"}, "values": {"plasma_frequency_eV": 2.35, "rms_fermi_velocity_1e5_m_per_s": 2.36, "resistivity_times_mean_free_path_1e-16_ohm_m2": 23.6, "lowest_plasma_frequency_eV": 2.15, "highest_plasma_frequency_eV": 2.7, "resistivity_times_mean_free_path_along_best_axis_1e-16_ohm_m2": 16.4, "resistivity_times_mean_free_path_along_worst_axis_1e-16_ohm_m2": 30.2, "spin_polarisation_of_current_percent": 22}, "ground_state": {"method": "r²SCAN", "program": "dft", "energy_above_hull_meV_per_atom": 130, "magnetic_order": "ferrimagnetic"}, "notes_on_the_results": {"notes": ["The plasma frequency is 2.15 eV in the ab plane and 2.70 along c, with a root mean square of 2.35.", "The resistivity times λ is 30.2 × 10⁻¹⁶ Ω m² in the ab plane and 16.4 along c, with a harmonic mean of 23.6.", "The mean plasma frequency is 1.83 eV for the majority spin and 1.47 eV for the minority spin, which add in squares. In these sums the two spins have 0.17 and 0.30 states per eV and atom, with root-mean-square velocities of 3.05 and 1.85 × 10⁵ m/s. With one relaxation time, the current's spin polarisation is 22%, in favour of the majority spin."]}, "run_times": {"this_property": ["r²SCAN single point with band energies, 24 runs (11 atoms, 960 k-points, spin-polarised): from 29 s (bands at 400 k-points) to 2.7 min (bands at 546 k-points) on 16 vCPUs, summing to 29 min.", "BoltzTraP2, band interpolation and Boltzmann transport, 5 runs (11 atoms): from 3 s (10 bands, 64 irreducible k-points) to 36 s (10 bands, 2,100 irreducible k-points) on 4 vCPUs (AMD EPYC), summing to 56 s.", "BoltzTraP2, band interpolation and Boltzmann transport (11 atoms, 10 bands, 5,460 irreducible k-points): 3.2 min on 32 vCPUs (Intel Xeon).", "Together these used 9.4 vCPU-hours."]}}